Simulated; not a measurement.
{"formula": "WMo2Se2S4", "space_group": "P3m1", "property": "piezoelectric response", "method": {"name": "r²SCAN+rVV10, from the Berry phases and stresses of strained cells, the Born charges and the vibrations at Γ, at 0 K, with the response to a field in r²SCAN", "program": "dft", "known_error": "In our tests of r²SCAN on three crystals like wurtzite, d₃₃ was 2 to 20% from the measured one, and a soft crystal's coefficients, or those whose electrons' and atoms' parts largely cancel, can be much further off."}, "notes": ["The coefficients are the independent ones of one domain, in Voigt's notation, with x along a and y in the plane of a and b. e is for a held strain, and d for a free crystal. Both change sign in the inverted crystal.", "The values leave out spin–orbit coupling.", "The remaining notes are on the crystal's structure and ground state.", "With spin–orbit coupling a gap in r²SCAN+rVV10 is usually too narrow, so it needn't be nearer the real one than the gap without."], "caution": "Some of these results are doubtful; see the notes after them.", "structure": {"cell": {"a": 3.214, "c": 19.592}, "sites": [["W", "1a", 0, 0, 0], ["Mo", "1a", 0, 0, 0.3573], ["Mo", "1b", "1/3", "2/3", 0.6729], ["Se", "1b", "1/3", "2/3", 0.0866], ["Se", "1b", "1/3", "2/3", 0.9134], ["S", "1a", 0, 0, 0.5942], ["S", "1a", 0, 0, 0.7517], ["S", "1b", "1/3", "2/3", 0.2786], ["S", "1b", "1/3", "2/3", 0.436]], "relaxed_in": "r²SCAN+rVV10", "starting_structure": "a calculated one from the Alexandria database"}, "values": {"largest_longitudinal_e_C_per_m2": null, "largest_longitudinal_d_pC_per_N": null, "largest_shear_d_pC_per_N": null, "size_of_hydrostatic_d_pC_per_N": null, "largest_longitudinal_g_mV_m_per_N": null, "largest_thickness_coupling_k2_percent": null, "largest_shear_thickness_coupling_k2_percent": null, "largest_clamped_film_e31f_C_per_m2": null, "largest_harvesting_figure_GPa": null, "e_C_per_m2": null, "d_pC_per_N": null}, "ground_state": {"method": "r²SCAN+rVV10", "program": "dft", "energy_above_hull_meV_per_atom": 41, "magnetic_order": "none"}, "notes_on_the_results": {"notes": ["No reliable coefficients were found. With the atoms free, the lowest eigenvalue of the elastic constants, which counts a shear's constant twice, is −422.5 GPa, and still −14.7 GPa with the vibrations and strains stiffened by their likely error, so in this method the structure is mechanically unstable. The lowest eigenvalue belongs to the strain ε₄, with x along a and y in the plane of a and b. What the strained cells gave in r²SCAN+rVV10 follows. Those numbers are for a cell that is held in this shape, and don't count as results. Elastic constants, with the atoms free and no field: C₁₁ = 217, C₁₂ = 51.5, C₁₃ = 8.4, C₃₃ = 43.1, C₄₄ = −211 and C₁₄ = −1.0 GPa. Piezoelectric stress coefficients, with x along a and y in the plane of a and b: e₁₅ = 0.04, e₂₂ = −0.11, e₃₁ = 0.00 and e₃₃ = −0.01 C/m².", "The lowest vibration at Γ, at 4 cm⁻¹, is too near zero to tell whether the crystal would distort.", "The remaining notes are on the crystal's structure and ground state.", "Another structure of this formula, one from the Materials Project in space group P3m1 too but with its atoms arranged differently, lies 6 meV per atom below the crystal.", "At its size, the gap in r²SCAN+rVV10 is typically 20 to 40% too narrow, by our tests, and can be under half the real one."]}, "run_times": {"this_property": ["r²SCAN+rVV10 finite-difference Γ-point phonons with their ground state (9 atoms, 288 k-points): 57 s on 16 vCPUs (AMD EPYC).", "r²SCAN DFPT permittivity and Born charges with their ground state (9 atoms, 288 k-points, further k-points of its own for the field's response): 92 s on 16 vCPUs (Intel Xeon).", "r²SCAN+rVV10 single point with Berry-phase polarisation (9 atoms, 588 k-points): 34 s on 4 vCPUs (Intel Xeon).", "r²SCAN+rVV10 single point with Berry-phase polarisation, 4 runs (9 atoms, 588 k-points): 14 to 66 s each on 16 vCPUs, summing to 2.0 min.", "Together these used 74 vCPU-minutes."]}}